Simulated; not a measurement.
{"formula": "La8CuMn7O24", "space_group": "P4/mmm", "property": "magnetocrystalline anisotropy and orbital moments", "method": {"name": "r²SCAN with spin–orbit coupling, by second variation with a local stand-in for r²SCAN's exchange–correlation kernel in the spins' response", "program": "dft", "known_error": "On 20 ferromagnetic metals in our tests, given their measured structures and orders, it had the measured easy direction for 15 and the anisotropy constant within a factor of two for 10, but another order can reverse its sign."}, "notes": ["These values belong to the calculated collinear order, which may well not be the real one, and another order would have others.", "The finest k-mesh has 1,000 points, with 252 empty bands and a smearing of 0.1 eV.", "The remaining notes are on the crystal's structure and ground state.", "r²SCAN+U can choose the wrong magnetic order, or give one to a crystal that really has none.", "With a U, an order of the d orbitals can distort a crystal far more than it really does."], "caution": "The crystal's structure or ground state is in some doubt; see the notes after the results.", "structure": {"cell": {"a": 7.8, "c": 7.769}, "sites": [["La", "8r", 0.2469, 0.2469, 0.2466], ["Cu", "1a", 0, 0, 0], ["Mn", "1b", 0, 0, 0.5], ["Mn", "1c", 0.5, 0.5, 0], ["Mn", "1d", 0.5, 0.5, 0.5], ["Mn", "2e", 0, 0.5, 0.5], ["Mn", "2f", 0, 0.5, 0], ["O", "2g", 0, 0, 0.2532], ["O", "2h", 0.5, 0.5, 0.2493], ["O", "4i", 0, 0.5, 0.2489], ["O", "4l", 0.2595, 0, 0], ["O", "4m", 0.2491, 0, 0.5], ["O", "4n", 0.2489, 0.5, 0], ["O", "4o", 0.2501, 0.5, 0.5]], "relaxed_in": "r²SCAN+U (U = 3 eV on Cu and 1.7 eV on Mn)", "starting_structure": "a calculated one from the Open Quantum Materials Database"}, "values": {"anisotropy_constant_MJ_per_m3": null}, "ground_state": {"method": "r²SCAN+U", "program": "dft", "energy_above_hull_meV_per_atom": 43, "magnetic_order": "ferrimagnetic", "kind_of_order_is_decided_in_this_method": false}, "notes_on_the_results": {"notes": ["None of the figures below is given as a value, since it is an oxide or a halide that comes out as a metal, which is often false and then spoils the anisotropy.", "Spin–orbit coupling is added to the collinear state by second variation. In r²SCAN the spin moments within atomic spheres are Cu −0.48, Mn3 3.25, Mn2 3.29, Mn4 3.31, Mn1 3.10, Mn5 2.98, O2 0.04, O7 0.04, O3 0.04, O5 0.04, O6 0.03 μB. This calculation leaves out the U, so its moments and gap differ from the ground state's. The net spin moment gives μ₀M = 0.64 T. The magnetic atoms are taken to be those of Cu, Mn3, Mn2, Mn4, Mn1 and Mn5.", "The easy axis comes out as c. Spins at right angles to it, along a, cost 0.0114 meV per magnetic atom more, so K = 0.0309 MJ/m³, to within about 0.0098 from the k-points and their smearing.", "Orbital moments within atomic spheres, in second variation, with the spins along c and then along a, and positive where parallel to the atom's spin: Cu 0.030 and 0.042; Mn3 −0.012 and −0.011; Mn2 −0.010 and −0.010; Mn4 −0.010 and −0.010; Mn1 −0.011 and −0.013; Mn5 −0.013 and −0.012; O1 0.001 and −0.002 μB.", "In the calculated order, spins are opposed in all of the Cu–Mn1 pairs at 3.88 Å and in none of the Mn2–Mn3 pairs at 3.88 Å. An element's sites are numbered as they come in the structure. The real crystal's pattern can be another.", "The remaining notes are on the crystal's structure and ground state.", "The crystal's structure is within 0.1 Å of space group Pm-3m.", "The crystal's relaxation began in space group Pm-3m with 40 atoms in the primitive cell, and didn't keep that symmetry.", "The Mn ions lie on a symmetry axis and, by a rough count from the net moment, may have their d level partly filled, and no run started from a Jahn–Teller distortion that alternates from ion to ion. So r²SCAN+U could have missed a gap that needs such a distortion, or an order of the orbitals or charges.", "The crystal comes out as a metal with its U, which suits insulators: a U favours moments, and an order of charges or orbitals that would open a gap can be missed."]}, "run_times": {"this_property": ["r²SCAN single point with force-theorem magnetic anisotropy, 2 runs (40 atoms, 5×5×5 k-mesh, spin-polarised): 93 s and 20 min (10×10×10 k-mesh for the non-self-consistent bands) on 16 vCPUs.", "pymatgen, Ewald sums of magnetic dipoles: 2 s on 4 vCPUs (AMD EPYC).", "Together these used 5.8 vCPU-hours."]}}